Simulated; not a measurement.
{"formula": "CaRh6Ge3Sb", "space_group": "P-6m2", "property": "optical response and colour of a metal", "method": {"name": "r²SCAN", "program": "dft", "known_error": "In our tests on 21 metals, its reflectance near 633 nm missed the measured one by 4 percentage points in the median, but by 19 to 28 in copper, TiN and AuAl₂, and in an earlier test by 38 in VN."}, "notes": ["The spectrum is that of independent particles, without local fields or spin–orbit coupling. The free electrons' damping isn't calculated, but taken as 0.1 eV. The transitions between bands are smeared by 0.1 eV, and their lifetimes, which would smooth peaks and dips, are left out.", "A reflectance is a flat surface's at normal incidence, and the colour is that of its mirror reflection in daylight. They and ε are means over polarisations. The film is free-standing and has that mean ε, and the sunlight is AM1.5G. The sphere is far smaller than the wavelength, and a value for a range is a mean over photon energy.", "The lowest plasmon is taken as the first energy at which ε₁ rises through zero with an ε₂ under 2, or under 5 if that zero is sharp. The strongest peak of energy loss can lie far higher. Over 8 eV ε₁ often grazes zero, so the plasmon can be many eV wide, and another zero could have counted. Its energy hasn't been tested against measurement."], "values": {"unscreened_plasma_energy_of_free_electrons_eV": 3.19, "least_unscreened_plasma_energy_over_polarisations_eV": 3.1, "polarisation_of_plasmon_and_onset": "none, as they are those of the mean ε", "lowest_plasmon_eV": 19.44, "interband_onset_eV": null, "reflectance_percent": {"450 nm": 48, "550 nm": 50, "633 nm": 56, "650 nm": 57}, "permittivity_at_633_nm": {"ε1": -1.1, "ε2": 22}, "interband_ε2": {"0.5 eV": 38, "0.75 eV": 33, "1 eV": 35, "1.25 eV": 30, "1.5 eV": 25, "2 eV": 20, "3 eV": 12, "5 eV": 8.0}, "plasmonic_quality_−ε1/ε2_at_633_nm": 0.05, "colour_CIELAB": {"L*": 77, "a*": 2, "b*": 3, "C*": 4}, "sunlight_absorbed_by_an_opaque_piece_percent": 45, "daylight_through_a_10_nm_film_percent": 25, "width_of_hyperbolic_range_eV": 0.0, "absorption_of_a_small_sphere_in_water_um2_per_um3": {"400 to 700 nm": 16, "700 to 1350 nm": 4.5}, "mean_interband_ε2_from_800_to_2500_nm": 32}, "structure": {"cell": {"a": 7.306, "c": 3.84}, "sites": [["Ca", "1a", 0, 0, 0], ["Rh", "3j", 0.5378, 0.4622, 0], ["Rh", "3k", 0.1927, 0.8073, 0.5], ["Ge", "3k", 0.8026, 0.1974, 0.5], ["Sb", "1c", "1/3", "2/3", 0]], "relaxed_in": "r²SCAN", "starting_structure": "a calculated one, made by putting other elements into a structure from the Materials Project or the Crystallography Open Database and relaxing it with the learned potential PET-OMat"}, "ground_state": {"method": "r²SCAN", "program": "dft", "energy_above_hull_meV_per_atom": 22, "magnetic_order": "none"}, "notes_on_the_results": {"notes": ["The free electrons' plasma energy is 3.19 eV (3.1 across c and 3.4 along c). The mean ε₁ first rises through zero at 0.52 eV, but with an ε₂ of 45 that is too damped to count as a plasmon. The lowest zero that is sharp, or has little loss, is the plasmon at 19.44 eV.", "The mean ε₂ of the transitions between bands is already over 1 at 0.3 eV, the lowest energy that is looked at, so no onset is given. A clear window, in which it stays under 1 just above the plasmon, is looked for only where the plasmon lies under 5 eV.", "At 633 nm, by axis, ε is −3.7 + 21i across c and 4.2 + 22i along c. Depending on the polarisation, it reflects 58% across c and 53% along c, a contrast of 6 points by the unrounded values.", "The absorption of a small sphere of it in water has no strong, clear peak between 0.5 and 5 eV, but rises to 54 μm² per μm³ by 5 eV. The sphere's plasmon needs ε₁ near −3.5 and a small ε₂.", "From 4.66 eV to 5.84 eV, ε₁ is negative for one polarisation and positive for another, and that is the widest of several such stretches. But to count as hyperbolic it has to be larger in size than ε₂ in both, and no such range is 0.05 eV wide. Within that stretch it comes nearest at 5.48 eV, where ε is 1.2 + 7.7i across c and −1.1 + 6.6i along c."]}, "run_times": {"this_property": ["r²SCAN single point with independent-particle optics (11 atoms, 396 k-points, 175 bands, k·p interpolation between the k-points): 2.2 min on 4 vCPUs (AMD EPYC)."]}}